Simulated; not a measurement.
{"formula": "Cs3RbPo2", "space_group": "P-4m2", "property": "refractive index and optical absorption", "method": {"name": "r²SCAN with spin–orbit coupling, by independent particles, with the shift that would give HSE06's gap without the coupling, and without excitons, local fields or phonons", "program": "dft", "known_error": "In our tests it missed 15 measured gaps of compounds of Tl, Pb or Bi by 0.4 eV on average, mostly too low, and eight refractive indices were 4% too high."}, "notes": ["Each transition is smeared by 0.1 eV, which limits how well an onset is placed.", "The remaining notes are on the crystal's structure and ground state.", "Nearly all the compounds of Po from which the hull is built are copies of like elements' compounds, so a missing competing phase is likelier than usual.", "Without spin–orbit coupling, the gap in r²SCAN+rVV10 of a compound of Pb, Bi or Po can be far wider than the real one, as it is in PbTe and Bi₂Te₃.", "With spin–orbit coupling a gap in r²SCAN+rVV10 is usually too narrow, so it needn't be nearer the real one than the gap without."], "caution": "Some of these results are doubtful; see the notes after them.", "values": {"refractive_index_at_long_wavelengths": 2.02, "electronic_permittivity": 4.07, "refractive_index_at_589_nm": 2.38, "birefringence_at_long_wavelengths": 0.0, "birefringence_at_589_nm": 0.002, "abbe_number": null, "onset_of_direct_absorption_at_1_per_μm_eV": 2.03, "onset_above_band_gap_eV": 0.42, "onset_of_direct_absorption_at_10_per_μm_eV": 2.74, "direct_absorption_at_589_nm_per_μm": 2.4, "efficiency_of_an_ideal_solar_cell_0.5_μm_thick_by_direct_absorption_percent": 17.2}, "structure": {"cell": {"a": 6.33, "c": 8.949}, "sites": [["Cs", "1a", 0, 0, 0], ["Cs", "1b", 0.5, 0.5, 0], ["Cs", "1c", 0.5, 0.5, 0.5], ["Rb", "1d", 0, 0, 0.5], ["Po", "2g", 0, 0.5, 0.2563]], "relaxed_in": "r²SCAN+rVV10", "starting_structure": "a guess, made by putting other elements into another crystal's structure, with its cell estimated from like compounds, by learned potentials and a fit to DFT's volumes"}, "ground_state": {"method": "r²SCAN+rVV10", "program": "dft", "energy_above_hull_meV_per_atom": 36, "magnetic_order": "none"}, "notes_on_the_results": {"notes": ["Every transition is moved up by 0.31 eV, which without the coupling would make the least direct gap 2.16 eV, as in HSE06. The coupling narrows r²SCAN's least direct gap by 0.53 eV, to 1.32 eV, which the shift makes 1.63 eV. It narrows r²SCAN's band gap by 0.48 eV, and the same change turns the 2.09 eV in HSE06 into 1.61 eV.", "Direct absorption that is under 1 per μm, but can still matter in a thick piece, begins at the least direct gap of 1.63 eV. The absorption at 589 nm is rough: near that height above the edge, a sum on this k-mesh without the coupling can give over three times the converged absorption. The absorption that is given below without the coupling is the converged one.", "Up to 9 eV, the mean ε₂, smoothed by 0.1 eV, has peaks of 5.0 at 3.2 eV, 5.6 at 4.1 eV, 4.0 at 6.1 eV and 1.6 at 7.9 eV.", "Light of 589 nm lies above the direct gap, so the index there is the real part of a complex one, which we haven't tested and which can change fast with the wavelength. The mean index rises by 0.1627 from 656 to 486 nm, for an Abbe number of 8.5, which doesn't count, since the crystal absorbs at or near those wavelengths.", "Sunlight (AM1.5G) offers 25.2 mA/cm² above the band gap of 1.61 eV, of which a film 500 nm thick on a mirror, with no reflection at its front, absorbs 14.4. With only the radiative loss of a perfect absorber with that gap, a film's efficiency would be 17.2%.", "Without the coupling, by the same functional and shift, absorption would reach 1 per μm at 2.52 eV, which is 0.43 eV above its band gap of 2.09 eV; the index at 589 nm would be 2.15; a film's efficiency would be 10.1%."]}, "run_times": {"this_property": ["r²SCAN single point, 2 runs (6 atoms): 9 s (36 k-points) and 16 s (108 k-points) on 4 vCPUs (Intel Xeon).", "r²SCAN single point with band energies, 2 runs (6 atoms, 36 k-points): 19 s (bands at 20 k-points) and 29 s (bands at 42 k-points) on 4 vCPUs (Intel Xeon).", "HSE06 single point with band energies (6 atoms, 32 k-points, bands at 1 k-point): 27 s on 16 vCPUs (Intel Xeon).", "r²SCAN+SOC single point with band energies (6 atoms, 36 k-points, with a search for the band edges over many further k-points): 73 s on 16 vCPUs (AMD EPYC).", "r²SCAN+SOC single point with independent-particle optics (6 atoms, 64 k-points, 4,096-point k-mesh for the optics, 116 empty bands): 22 min on 32 vCPUs (Intel Xeon).", "r²SCAN single point with independent-particle optics (6 atoms, 64 k-points, 4,096-point k-mesh for the optics, 58 empty bands): 4.2 min on 16 vCPUs (Intel Xeon).", "r²SCAN single point with independent-particle optics (6 atoms, 64 k-points, 58 empty bands, k·p interpolation between the k-points): 3.8 min on 4 vCPUs (Intel Xeon).", "Together these used 14 vCPU-hours."]}}